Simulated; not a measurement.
{"formula": "Ti3Pd4Sb4", "space_group": "I-42m", "property": "Seebeck coefficient against doping and temperature", "of": {"carriers": "electrons"}, "method": {"name": "Boltzmann equation at a constant relaxation time, on HSE06's bands with spin–orbit coupling, as our own script fitted them to its levels and r²SCAN's", "program": "The DFT code and BoltzTraP2 26.3.1", "known_error": "In our tests on 16 doped crystals with gaps under 1 eV in r²SCAN, it missed 66 measured coefficients by 20 μV/K in the median, and nine in ten by under 70."}, "notes": ["BoltzTraP2 interpolated the bands from 197 k-points that symmetry leaves distinct, and misses further points near the edges by about 1 meV.", "In an intermetallic compound of a transition metal, HSE06 can make the gap far too wide.", "Each mass is that of one parabolic band with as many electrons and the same conductivity or Seebeck coefficient. Those are of the electrons alone, and count the undoped crystal's own among them.", "The values without an axis are for grains of all orientations side by side.", "While one sign of carrier conducts, the coefficient depends on how the relaxation time changes with energy, and not on its length. The second set of values has scattering in proportion to the density of states, which in doped crystals missed measurements by more, nearly always falling short, and sometimes had the wrong sign.", "Doping only moves the Fermi level in the static crystal's bands, which is crude at 10²¹ per cm³. Phonon drag and polarons are left out, and whether the crystal can be so doped or so heated isn't calculated."], "caution": "Some of these results are doubtful; see the notes after them.", "structure": {"cell": {"a": 6.179, "c": 12.173}, "sites": [["Ti", "2a", 0, 0, 0], ["Ti", "4d", 0, 0.5, 0.25], ["Pd", "8i", 0.2358, 0.2358, 0.1293], ["Sb", "4c", 0, 0.5, 0], ["Sb", "4e", 0, 0, 0.2635]], "relaxed_in": "r²SCAN", "starting_structure": "a calculated one from the Open Quantum Materials Database"}, "values": {"seebeck_coefficient_microvolt_per_K": null}, "ground_state": {"method": "r²SCAN", "program": "dft", "energy_above_hull_meV_per_atom": 0, "magnetic_order": "none"}, "notes_on_the_results": {"notes": ["The fit to HSE06's levels misses by more than our check allows. So the figures are only a guide, and aren't counted as this crystal's values.", "The bands are r²SCAN's, corrected by a fit to HSE06's own levels at 59 k-points. Near the edges the fit misses a point that is left out of it by about 31 meV, on average.", "The bands have a gap of 0.94 eV, against a gap of 0.72 eV in r²SCAN with spin–orbit coupling. HSE06 was made self-consistent on a thin k-mesh, which can widen a narrow gap by about 0.05 eV.", "Within 0.3 eV of their bottom, the conduction bands have minima at the zone-boundary point k = (0, 0, 1) (one valley), at the zone-boundary point k = (0, 0, 1) (one valley, 0.04 eV higher), at the zone-boundary point k = (0, 0, 1) (one valley, 0.12 eV higher) and at a point near k = (0, 0, 0.69) (2 valleys, 0.24 eV higher). Here k is in the reciprocal axes of the conventional cell. Near the conduction band's bottom the fit misses one of HSE06's own levels by 102 meV, so a valley there may be only the fit's, and the electrons' masses and coefficients may be well off. Valleys with a barrier of under 15 meV between them count as one.", "The undoped crystal's own electrons and holes change the coefficient by 10 μV/K or more up to 10¹⁹ per cm³ at 900 K, and the second set's often at heavier doping and lower temperature too. Those values hang on the gap, and on giving electrons and holes the same relaxation time.", "The undoped values hang on the gap, and the coefficient above all on the assumption that electrons and holes have the same relaxation time. At 600 and 900 K the two sets disagree even in its sign, so the bands alone don't settle it. At 600 K they hold only for a perfect crystal, since a real one's defects can outnumber so few carriers. At 300 K the gap is too wide for the sums to give them.", "The highest power factor is sought among the dopings of 10¹⁷ to 10²¹ per cm³ that give the coefficient the carriers' own sign, and leave the Fermi level within 0.5 eV of the gap. At 600 and 900 K it is still rising at one of those limits. At 300 K its coefficient is under 100 μV/K in size, so the carriers' own conduction of heat would leave a poor thermoelectric.", "The remaining notes are on the crystal's structure and ground state.", "Without spin–orbit coupling, a narrow gap in r²SCAN of a compound of Sb, Te, Hg or Tl can be too wide as well as too narrow."]}, "run_times": {"this_property": ["r²SCAN+SOC single point with band energies, 7 runs (11 atoms, 75 k-points): from 17 s (bands at 8 k-points) to 76 s (bands at 62 k-points) on 16 vCPUs (Intel Xeon), summing to 4.8 min.", "Gaussian-process model of a hybrid's correction to the bands, 5 runs: 1 to 2 s each on 4 vCPUs (AMD EPYC), summing to 7 s.", "HSE06+SOC single point with band energies, 5 runs (11 atoms, 16 k-points, light settings): from 2.7 min to 6.7 min (both of those: bands at 12 k-points) on 16 vCPUs (Intel Xeon), summing to 23 min.", "BoltzTraP2, band interpolation and Boltzmann transport (11 atoms, 32 bands, 197 irreducible k-points): 6 s on 4 vCPUs (AMD EPYC).", "BoltzTraP2, band interpolation and search for valleys (11 atoms, 32 bands, 197 irreducible k-points): 2 s on 4 vCPUs (AMD EPYC).", "Together these used 7.5 vCPU-hours."]}}